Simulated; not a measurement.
{"formula": "HfMn6Sn6", "space_group": "P6/mmm", "property": "dilute substitutional solute", "of": {"solute": "Au"}, "method": {"name": "r²SCAN supercell, relaxed in a fixed cell and corrected for its strain", "program": "dft", "known_error": "In pure non-magnetic metals, plain r²SCAN missed 22 measured heats of solution by 0.13 eV on average and up to 0.5, 32 changes of volume by 0.6 Å³ and up to 3.8, with transition metals' the worst, and 18 bindings with a vacancy by 0.07 eV and up to 0.2, and all three heats at saturation were 0.3 to 0.7 eV too high; no compound was checked; no magnet was checked in this functional."}, "notes": ["One atom of Au took the place of one of Sn or Mn or Hf in an antiferromagnetic supercell of 78 atoms that repeats every 9.6 Å, and the atoms were relaxed in the fixed cell. Each of five unlike sites was calculated.", "An element's sites are numbered in the order in which the structure lists them.", "The values leave out spin–orbit coupling.", "The remaining notes are on the crystal's structure and ground state.", "r²SCAN can give a metal moments that are too large, or that the real one lacks, and can choose the wrong order.", "r²SCAN's large moments on Mn made several metals' volumes over 5% too large in our tests."], "caution": "Some of these results are doubtful; see the notes after them.", "structure": {"cell": {"a": 5.544, "c": 9.123}, "sites": [["Hf", "1a", 0, 0, 0], ["Mn", "6i", 0.5, 0, 0.2449], ["Sn", "2c", "1/3", "2/3", 0], ["Sn", "2d", "1/3", "2/3", 0.5], ["Sn", "2e", 0, 0, 0.3279]], "relaxed_in": "r²SCAN", "starting_structure": "a calculated one from the Materials Project"}, "values": {"replaces": "Sn", "site": ["Sn", "2c", "1/3", "2/3", 0], "heat_of_solution_from_its_element_eV": -0.01, "chemical_potential_of_the_replaced_atom_for_that_heat_from_its_element_eV": 0.0, "heat_of_solution_at_saturation_eV": 0.82, "change_of_volume_Å3_per_solute_atom": 0.9}, "ground_state": {"method": "r²SCAN", "program": "dft", "energy_above_hull_meV_per_atom": 13, "magnetic_order": "antiferromagnetic"}, "notes_on_the_results": {"notes": ["Its heat of solution on Sn1 is −0.01 eV, counted from fcc Au (space group Fm-3m). That is for the growth of the host that favours the solute most, with a chemical potential, counted from the element at 0 K, of 0.00 eV for Sn, in equilibrium with solid HfSn₂ from the Materials Project and solid Hf₅Sn₄ from the Materials Project. The heat would be 0.16 eV on Sn2, 0.17 eV on Sn3, 0.23 eV on Mn and 0.91 eV on Hf, in the growth that favours each. At saturation the heat on Sn1 is 0.82 eV, with chemical potentials, counted from the elements at 0 K, of −0.83 eV for Au and 0.00 eV for Sn, in equilibrium with elemental Sn, solid Mn₃Sn₂ from the Materials Project and solid Mn₂Au from the Materials Project. The higher the heat at saturation, the less dissolves.", "With the Au on Sn1, relaxing moves the nearest atoms: 6 Mn by 0.02 Å outwards; 3 Hf by 0.07 Å outwards; 3 Sn by 0.14 Å inwards. The Au stays on the site, and as nearest neighbours has 6 Mn at 2.77 Å, 3 Sn at 3.06 Å and 3 Hf at 3.27 Å. By the cell's stress and the host's bulk modulus, each atom of Au would swell the crystal by 0.9 Å³, or 5% of a mean atom's volume. The Au has next to no moment.", "On Sn2 the Au would change the volume by +0.7 Å³, and has 6 Mn at 2.83 Å and 3 Sn at 3.16 Å. On Sn3 it would change the volume by +3.9 Å³, and has 1 Hf at 2.71 Å, 6 Mn at 2.82 Å and 1 Sn at 3.50 Å. On Mn it would change the volume by +4.1 Å³, and has 4 Mn at 2.79 Å and 6 Sn at 2.84 to 2.96 Å. On Hf it would change the volume by +3.2 Å³, ends 0.71 Å off the site, and has 5 Sn at 2.78 to 3.02 Å and 4 Mn at 3.16 Å.", "No site between the atoms was calculated. Each cell was relaxed again after the Au had been pushed 0.3 Å off its place, so that no symmetry could hold it. That lowered the cell's energy by 0.12 eV for the lone Au on Hf, and the results above are for that form. A lower form may still have been missed. Zero-point motion and the entropy of vibrations are left out."]}, "run_times": {"this_property": ["Choice of a supercell: 1 s on 16 vCPUs (AMD EPYC).", "r²SCAN single point, 8 runs (spin-polarised): from 50 s (26 atoms, 432 k-points) to 14 min (78 atoms, 144 k-points) on 16 vCPUs (AMD EPYC), summing to 40 min.", "r²SCAN single point (78 atoms, 144 k-points, spin-polarised): 9.9 min on 32 vCPUs (AMD EPYC).", "r²SCAN relaxation in a fixed cell, 16 runs (78 atoms, 18 k-points, spin-polarised): from 1.8 min (4 steps) to 7.7 min (6 steps) on 16 vCPUs, summing to 67 min.", "Together these used 34 vCPU-hours.", "Its runs, timed or not, include those on the perfect crystal, but not any shared ones behind its elements' energies and its competing phases."]}}